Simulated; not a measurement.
{"title": "Selective deposition: a molecule's loss from a full layer of Si(nBu)(OH)₃ [butyltrihydroxysilane] on amorphous HfO₂ with 6.7 OH per nm², by heat", "notation": "A star marks what is bound to the surface. Where an atom or a bond is called the face's, it may be the layer's.", "scope": "Only a few sorts of loss were searched, and “the by-product” is whatever leaves the layer. The molecule's going back as it came isn't among them. A step that takes a proton of the face's was tried only for a molecule with one nearby. No other isomer of what leaves was searched.", "series": [{"series": "Selective deposition: a molecule's loss from a layer of Si(nBu)(OH)₃ [butyltrihydroxysilane] on each surface, by heat", "what_changes": "the surface"}, {"series": "Selective deposition: a molecule's loss from a layer of each inhibitor on amorphous HfO₂ with 6.7 OH per nm², by heat", "what_changes": "the inhibitor"}], "method": {"slab": "The slab was cut from a glass that the learned potential PET-MAD-S 1.6 quenched from the melt, and that r²SCAN+rVV10 relaxed to zero stress. Its lower part is held, and carries three split water molecules. That potential placed the water, and annealed the slab, and r²SCAN+rVV10 then chose among several forms. It carries a layer of SiC₄H₁₁O₃ from Si(nBu)(OH)₃, held by O–Hf bonds, in place of some of the face's OH (Si(nBu)(OH)₃ + OH* → SiC₄H₁₁O₃* + H₂O), with 5 in the cell, or 4.2 per nm². Learned potentials proposed that packing, and it's full by our own criterion. For each sort of loss up to three molecules were tried, from the half that the potential finds better held (or the nearest pairs, for a disulfide), and the easiest is given. A weaker one may go sooner, and the last ones later. For this record DFT relaxed all but the 49 held atoms of the slab's 190 (Hf₂₈Si₅C₂₀H₆₄O₇₃), in a periodic cell of 11.05 by 10.82 Å at 92° (1.19 nm²) that is 35 Å high.", "dft": "Plane-wave PAW DFT, with a cutoff of 540 eV (around which the plane waves fade out), the Γ point alone, Gaussian smearing of 0.01 eV and a dipole correction. Each gas is one molecule in a box, at the same cutoff. Structures were converged on r²SCAN+rVV10's own forces, to 0.03 eV/Å unless a doubt says otherwise, by our optimiser, in which a learned potential only chooses the next point. Each energy is then a single point with a search for lower electronic states, magnetic ones included. The values in HSE06-D3(BJ), optB88-vdW, rev-vdW-DF2 and ωB97M-V are such single points on r²SCAN+rVV10's structures, and not those methods' own minima or saddles.", "search_for_reactions": "The sorts of reaction were chosen by rule, from the molecule's groups and the face's sites. Each was searched with the potential PET-MAD (PET-MAD-S 1.6, learned from r²SCAN without spin), with D3(BJ) added, from many conformers at a few sites of each kind, by climbing from half-made bonds and by driving them. DFT followed the likeliest paths of the likeliest sorts, going by their tops and by how firmly their products are held. A product is its own path's, and a lower one may lie at another site. A saddle has a negative curvature in DFT, and was followed down on both sides. No barrier was searched for between the layer and a path's own start. A lower path, or another reaction altogether, may exist.", "warnings": "The optimiser's points go through the program's interface for dynamics, which can warn of a trajectory's energy whenever the search jumps to an unrelated structure. A real change of electronic state at a given structure shows against its single point, and is then listed as a doubt.", "states": "All of these are r²SCAN+rVV10's, unless a key names another method. An atom's number is its place in the cell, and a bonded neighbour is any atom within about 1.3 times the sum of the covalent radii, which at a saddle can be a mere contact. Energies count from the surface before the step, with any arriving gas far away. An imaginary wavenumber is from DFT's curvature along a direction that the optimiser's model gave, so its size is a lower limit. A slab's gap and edges are those of the whole thin slab at its k-points, surface states and underside included, so they aren't the material's own. Where a molecule has no bound empty level, its LUMO is a state of its box. The dipole is the whole cell's, and is positive where its positive end is on top. Lists of vibrations hold the other atoms still, and so can give a smaller imaginary one. Positions are those of the molecule and the atoms that hold it, with the vacuum along +z."}, "known_errors": ["This method's transition states missed our check against measurements: r²SCAN+rVV10 put 18 of 19, mostly of small molecules on silicon and metals, lower against the gas than experiments do, and was off by 0.38 eV on average (76% of their mean size, or 3.7 decades in a rate at 250 °C), and rev-vdW-DF2 by 0.30 eV (59%). A second check judged r²SCAN+rVV10's mean errors by pass marks that we fixed beforehand. Its measurements are mostly of small molecules, and its desorptions mostly of weakly bound ones, near 200 K. The 55 free-energy barriers to desorption from metals were 22% off, mostly too high, which passes, but is no better than guessing one value for all (rev-vdW-DF2 was 30% off, mostly too low, and misses). Without Au and Ag r²SCAN+rVV10's error is 32%, which would miss. The 31 on bare oxides and graphite were 18% off, which passes (rev-vdW-DF2 was 29% off, and misses). The 20 prefactors of desorption were 1.5 decades off, mostly too high, which only just passes, but is no better than guessing one value for all. The 16 free-energy barriers to a first reaction on metals were 26% off, mostly too low, which misses (rev-vdW-DF2 was 26% off, mostly too low, and misses). The 14 free-energy barriers to a layer's decomposition on metals were 51% off, mostly too high, which misses, and is no better than guessing one value for all (rev-vdW-DF2 was 50% off, and misses). The worst was four times too high, in a perfect layer that left its fragments no free site, and 3 more layers gave no value. The 10 chances that a precursor reacts at a collision were 4.2 decades off, too high in 8, which misses, and is no better than guessing one value for all (rev-vdW-DF2 was 4.0 decades off, too high in 8, and misses). About half of those references are our estimates from the dose that saturates a face, whereas the calculation is for its best site. The 12 chances that H₂ or CH₄ reacts at a collision with a metal were 1.6 decades off, too high in 12, which passes (rev-vdW-DF2 was 1.0 decades off, too high in 10, and passes). The 43 full layers' densities were 27% off, which misses. On metals the outcome was right for 42 of 43 molecules that react on heating, and 18 of 27 that leave whole, which misses. Another 5 of its slowest cases hadn't ended. No rate was checked for a precursor of Mo, Ru or Hf, on a native oxide, or for any precursor on a layer.", "Outside the rates, energies are electronic ones, extrapolated to no smearing, with no zero-point, thermal or entropy terms and no spin–orbit coupling. They hold for this slab and coverage, and the slab's size wasn't varied for this case.", "The layer is one small, perfect patch, and its neighbours' rearranging adds noise to every energy. A molecule beside a gap, a step or an earlier loss may go much sooner. One that has made further bonds to the face or to its neighbours, which this layer leaves out, may go much later.", "These are calculated steps on ideal slabs, and no forecast of whether or where a film grows, even where the methods agree. A rule that we built on such steps called 22 of 50 published cases of selective deposition rightly (44%), where always saying “no selectivity” gets 25."], "doubts": ["This is one patch of 1.2 nm² of one glass, whose sites differ from each other and from other patches'.", "Some of these results are doubtful; see the notes after them."], "reactions": [{"sort": "leaving with a proton of the face's", "equation": "C₄H₁₁O₃Si* + H* → Si(nBu)(OH)₃", "reacting_bonds": {"where_the_path's_search_began": "with the proton of an OH bonded to three Hf, for the first molecule that was tried", "bonds_to_form": ["H93–O150"], "bonds_to_break": ["O92–H93"], "bonds_free_to_break_or_stay": ["O150–Hf55", "O151–Hf55"]}, "outcome": "One saddle was found on the path.", "doubts": ["Some of these results are doubtful; see the notes after them."], "reference": "Its energies count from another form of the surface, 0.24 eV below the prepared one in r²SCAN+rVV10.", "values": [{"quantity": "energy of the highest saddle, from the surface before it", "eV": {"HSE06-D3(BJ)": 0.87, "optB88-vdW": 0.81, "rev-vdW-DF2": 0.77, "ωB97M-V": 0.96}}, {"quantity": "reaction energy with all the products on the surface, from the surface before it"}, {"quantity": "reaction energy with the by-product in the gas, from the surface before it"}, {"quantity": "desorption energy of the by-product, which includes the surface's relaxation afterwards, with no barrier searched for"}], "states": [{"state": "the path's start", "is": "a minimum", "energy_eV": 0.0, "lengths_Å": {"H93–O150": 2.44, "O92–H93": 0.96, "O150–Hf55": 2.07, "O151–Hf55": 2.19}}, {"state": "the saddle", "is": "a saddle", "lengths_Å": {"H93–O150": 1.11, "O92–H93": 1.39, "O150–Hf55": 2.31, "O151–Hf55": 2.21}, "angles_deg": {"O92–H93–O150": 146, "Hf55–O150–H93": 72}, "imaginary_wavenumber_per_cm": 591, "bonded_neighbours_Å": {"Hf55": "O78 2.02, O94 2.04, O92 2.08, O90 2.14, O151 2.21, O169 2.22, O150 2.31, H93 2.22", "O92": "Hf55 2.08, Hf76 2.10, Hf72 2.54", "H93": "O150 1.11, Hf55 2.22", "O150": "H93 1.11, Si134 1.63, Hf55 2.31", "O151": "H152 0.97, Si134 1.69, Hf55 2.21"}, "bader_charges_e": {"Hf55": 2.71, "O92": -1.32, "H93": 0.67, "O150": -1.53, "O151": -1.48}, "gap_eV": {"r²SCAN+rVV10": 4.42, "HSE06-D3(BJ)": 5.56}, "dipole_e_Å": 0.43}, {"state": "the path's end", "is": "a minimum", "lengths_Å": {"H93–O150": 0.96, "O92–H93": 3.04, "O150–Hf55": 2.33, "O151–Hf55": 2.28}, "bonded_neighbours_Å": {"Hf55": "O92 2.02, O78 2.03, O94 2.09, O90 2.15, O169 2.21, O151 2.28, O150 2.33", "O92": "Hf55 2.02, Hf76 2.08, Hf72 2.28", "H93": "O150 0.96", "O150": "H93 0.96, Si134 1.68, Hf55 2.33", "O151": "H152 1.01, Si134 1.65, Hf55 2.28"}, "bader_charges_e": {"Hf55": 2.72, "O92": -1.31, "H93": 0.63, "O150": -1.45, "O151": -1.51}, "gap_eV": {"r²SCAN+rVV10": 4.43, "HSE06-D3(BJ)": 5.57}, "dipole_e_Å": 0.65}, {"state": "the surface after the step", "is": "a minimum", "bonded_neighbours_Å": {"Hf55": "O78 1.95, O94 2.01, O92 2.01, O90 2.06, O169 2.17", "O92": "Hf55 2.01, Hf76 2.10, Hf72 2.33"}, "bader_charges_e": {"Hf55": 2.64, "O92": -1.32}, "gap_eV": {"r²SCAN+rVV10": 4.01, "HSE06-D3(BJ)": 5.1}, "band_edges_from_the_vacuum_eV": {"r²SCAN+rVV10": {"highest_filled": -5.99, "lowest_empty": -1.98}, "HSE06-D3(BJ)": {"highest_filled": -6.7, "lowest_empty": -1.59}}, "dipole_e_Å": 0.34}, {"state": "the leaving gas", "is": "a molecule of SiC₄H₁₂O₃", "lengths_Å": {"H93–O150": 0.96}, "bonded_neighbours_Å": {"H93": "O150 0.96", "O150": "H93 0.96, Si134 1.65", "O151": "H152 0.96, Si134 1.64"}, "bader_charges_e": {"H93": 0.59, "O150": -1.44, "O151": -1.43}, "homo_lumo_gap_eV": {"r²SCAN+rVV10": 6.67, "HSE06-D3(BJ)": 7.12}}], "vibrations_at_its_top": {"method": "r²SCAN+rVV10, harmonic, with imaginary wavenumbers written as negative", "moving_atoms": "C4H13O6Si", "zero_point_energy_less_the_reactants_eV": -0.14, "wavenumbers_per_cm": [3554, 3495, 3367, 3097, 3090, 3081, 3046, 3027, 3022, 3012, 3000, 2989, 1776, 1498, 1491, 1485, 1474, 1437, 1396, 1375, 1339, 1321, 1309, 1231, 1214, 1098, 1093, 1063, 1045, 1015, 1009, 996, 972, 922, 893, 877, 875, 817, 787, 782, 768, 744, 702, 689, 652, 600, 558, 530, 491, 441, 429, 403, 368, 334, 322, 298, 270, 259, 251, 244, 242, 223, 181, 161, 143, 138, 121, 93, 79, 52, 39, -565]}, "positions_Å": {"the saddle": "Hf55 4.14 5.04 16.96; Hf72 4.77 1.89 16.01; Hf76 1.86 3.38 15.19; O92 2.93 3.34 17.01; H93 2.91 3.79 18.32; Si134 3.97 5.75 19.90; C135 7.01 7.73 23.76; C136 6.43 6.45 23.19; C137 5.45 6.70 22.06; C138 4.91 5.39 21.45; H139 7.70 7.54 24.58; H140 7.55 8.29 23.00; H141 6.21 8.38 24.15; H142 5.93 5.87 23.98; H143 7.24 5.81 22.82; H144 4.62 7.32 22.41; H145 5.95 7.28 21.28; H146 5.75 4.73 21.23; H147 4.28 4.88 22.19; O148 2.95 6.96 20.23; H149 3.05 7.80 19.75; O150 3.26 4.56 19.03; O151 5.06 6.11 18.66; H152 5.78 6.75 18.51", "the surface after the step": "Hf55 4.13 4.99 16.78; Hf72 4.76 1.92 16.02; Hf76 1.89 3.32 15.12; O78 3.22 5.30 15.09; O90 3.03 6.65 17.29; O92 3.06 3.28 16.86; O94 5.75 5.52 15.71; O169 5.53 3.44 17.39"}, "notes_on_the_results": {"doubts": ["The search met a form of the surface 0.24 eV below the one that it began from, and energies count from the lower. A state that doesn't share that form may be too high by about as much."]}}, {"sort": "loss of its tail with a proton of the face's", "equation": "C₄H₁₁O₃Si* + H* → C₄H₁₀ + H₂O₃Si*", "reacting_bonds": {"where_the_path's_search_began": "with the proton of an OH bonded to two Hf, for the third molecule that was tried", "bonds_to_form": ["H91–C176"], "bonds_to_break": ["Si172–C176", "O90–H91"], "pairs_that_the_search_drew_together": ["Si172–O90"]}, "outcome": "One saddle was found on the path.", "doubts": ["Some of these results are doubtful; see the notes after them."], "values": [{"quantity": "energy of the highest saddle, from the surface before it", "eV": {"HSE06-D3(BJ)": 3.12, "optB88-vdW": 2.76, "rev-vdW-DF2": 2.73, "ωB97M-V": 3.29}}, {"quantity": "reaction energy with all the products on the surface, from the surface before it"}, {"quantity": "reaction energy with the by-product in the gas, from the surface before it"}, {"quantity": "desorption energy of the by-product, which includes the surface's relaxation afterwards, with no barrier searched for"}], "states": [{"state": "the saddle", "is": "a saddle", "lengths_Å": {"H91–C176": 1.21, "Si172–C176": 2.11, "O90–H91": 1.68, "Si172–O90": 4.81}, "angles_deg": {"Si172–C176–H91": 147, "O90–H91–C176": 177}, "imaginary_wavenumber_per_cm": 339, "bonded_neighbours_Å": {"O90": "H149 0.97, Hf80 2.12", "H91": "C176 1.21", "Si172": "O188 1.57, O186 1.61, O189 1.65, C176 2.11", "C176": "H184 1.10, H185 1.12, H91 1.21, C175 1.55, Si172 2.11"}, "bader_charges_e": {"O90": -1.27, "H91": 0.35, "Si172": 3.21, "C176": -0.76}, "gap_eV": {"r²SCAN+rVV10": 4.47, "HSE06-D3(BJ)": 5.6}, "dipole_e_Å": 0.15, "other_bonds_since_the_reactants": "Hf64–O79, Hf80–O113, O90–H149, O110–H187, H111–O148 and H152–O186 formed, and Hf55–O90, Hf76–O78, O110–H111, O148–H149, O151–H152 and O186–H187 parted"}, {"state": "the path's end", "is": "a minimum", "energy_eV": 0.3, "lengths_Å": {"H91–C176": 1.09, "Si172–C176": 3.99, "O90–H91": 3.08, "Si172–O90": 4.25}, "bonded_neighbours_Å": {"O90": "H149 0.97, Hf80 1.98", "H91": "C176 1.09", "Si172": "O188 1.59, O189 1.64, O186 1.65, O113 1.72", "C176": "H91 1.09, H184 1.09, H185 1.10, C175 1.52"}, "bader_charges_e": {"O90": -1.32, "H91": 0.02, "Si172": 3.31, "C176": 0.03}, "gap_eV": {"r²SCAN+rVV10": 4.42, "HSE06-D3(BJ)": 5.55}, "dipole_e_Å": 0.12, "other_bonds_since_the_reactants": "Hf64–O79, Hf72–O189, O90–H149, O110–H187, H111–O148, O113–Si172, O131–H171, H152–O186 and 1 more formed, and Hf55–O90, Hf64–O113, Hf72–O92, Hf76–O78, O110–H111, O148–H149, O151–H152, O170–H171 and 2 more parted"}, {"state": "the surface after the step", "is": "a minimum", "lengths_Å": {"Si172–O90": 3.76}, "bonded_neighbours_Å": {"O90": "H149 0.98, Hf80 2.03, Hf55 2.21", "Si172": "O188 1.59, O189 1.63, O186 1.64, O113 1.72"}, "bader_charges_e": {"O90": -1.32, "Si172": 3.31}, "gap_eV": {"r²SCAN+rVV10": 4.35, "HSE06-D3(BJ)": 5.47}, "band_edges_from_the_vacuum_eV": {"r²SCAN+rVV10": {"highest_filled": -6.35, "lowest_empty": -2.0}, "HSE06-D3(BJ)": {"highest_filled": -7.08, "lowest_empty": -1.6}}, "dipole_e_Å": 0.09, "other_bonds_since_the_reactants": "Hf64–O79, Hf72–O189, O90–H149, O110–H187, H111–O148, O113–Si172, O131–H171, H152–O186 and 1 more formed, and Hf64–O113, Hf72–O92, O110–H111, O148–H149, O151–H152, O170–H171, O186–H187 and O189–H190 parted"}], "notes_on_the_results": {"doubts": ["The path's start lies 0.53 eV above the surface before the step. No path up to it was converged, so a higher saddle may lie there.", "By the path's start, O110–H111, O148–H149, O151–H152 and O186–H187 parted too. The energies include that.", "By the path's end, O170–H171 and O189–H190 parted too. The energies include that."]}}], "notes_on_the_results": {"doubts": ["The layer is crowded, in that its weakest molecule gains 1.0 eV less than a lone one in r²SCAN+rVV10. Any one molecule's loss can relieve that, so a fast loss may only thin the layer."]}, "run_times": ["r²SCAN+rVV10 relaxation, with the learned potential PET-MAD choosing the steps, 4 runs (170 to 190 atoms): 57 to 373 s each on 16 vCPUs (AMD EPYC).", "r²SCAN+rVV10 single point, with a search for lower electronic states, 12 runs (170 to 190 atoms): 97 to 808 s each on 16 vCPUs (AMD EPYC, Intel Xeon).", "search for the step's paths with the learned potential PET-MAD and D3(BJ), 2 runs (190 atoms): 2,997 to 6,303 s each on 32 vCPUs (AMD EPYC).", "r²SCAN+rVV10 search for saddles and their ends in the DFT code, with the learned potential PET-MAD choosing the steps, 2 runs (190 atoms): 827 to 3,815 s each on 16 vCPUs (AMD EPYC, Intel Xeon).", "r²SCAN+rVV10 relaxation of a molecule in the DFT code, with the learned potential PET-MAD choosing the steps, 2 runs (14 to 20 atoms): 23 to 31 s each on 8 vCPUs (AMD EPYC).", "r²SCAN+rVV10 single point of a molecule in the DFT code, with a search for lower electronic states, 2 runs (14 to 20 atoms): 26 to 41 s each on 8 vCPUs (AMD EPYC).", "rev-vdW-DF2 single point of a molecule in the DFT code, with a search for lower electronic states, 2 runs (14 to 20 atoms): 22 to 121 s each on 8 vCPUs (AMD EPYC, Intel Xeon).", "optB88-vdW single point of a molecule in the DFT code, with a search for lower electronic states, 2 runs (14 to 20 atoms): 23 to 110 s each on 8 vCPUs (AMD EPYC, Intel Xeon).", "HSE06-D3(BJ) single point of a molecule in the DFT code, with a search for lower electronic states (20 atoms): 98 s on 16 vCPUs (Intel Xeon).", "ωB97M-V single point of a molecule in the DFT code, with a search for lower electronic states (20 atoms): 68 s on 16 vCPUs (AMD EPYC).", "rev-vdW-DF2 single point, with a search for lower electronic states, 2 runs (190 atoms): 75 to 87 s each on 16 vCPUs (AMD EPYC).", "optB88-vdW single point, with a search for lower electronic states, 2 runs (190 atoms): 213 to 217 s each on 16 vCPUs (Intel Xeon).", "HSE06-D3(BJ) single point, with a search for lower electronic states, 2 runs (190 atoms): 570 to 617 s each on 16 vCPUs (AMD EPYC).", "ωB97M-V single point, with a search for lower electronic states, 2 runs (190 atoms): 6,696 to 8,348 s each on 16 vCPUs (Intel Xeon).", "rev-vdW-DF2 single points on 3 structures in the DFT code, with a search for lower electronic states, 2 runs (190 atoms): 414 to 587 s each on 16 vCPUs (Intel Xeon).", "optB88-vdW single points on 3 structures in the DFT code, with a search for lower electronic states, 2 runs (190 atoms): 256 to 592 s each on 16 vCPUs (AMD EPYC, Intel Xeon).", "HSE06-D3(BJ) single points on 3 structures in the DFT code, with a search for lower electronic states, 2 runs (190 atoms): 2,428 to 4,739 s each on 16 vCPUs (AMD EPYC, Intel Xeon).", "ωB97M-V single points on 3 structures in the DFT code, with a search for lower electronic states, 2 runs (190 atoms): 21,564 to 26,400 s each on 16 vCPUs (Intel Xeon).", "HSE06-D3(BJ) single point of a molecule in the DFT code, with a search for lower electronic states (14 atoms): 28 s on 8 vCPUs (AMD EPYC).", "ωB97M-V single point of a molecule in the DFT code, with a search for lower electronic states (14 atoms): 61 s on 8 vCPUs (AMD EPYC).", "r²SCAN+rVV10 force constants by finite differences in the DFT code, 9 runs (170 to 190 atoms): 105 to 5,015 s each on 16 vCPUs (AMD EPYC, Intel Xeon).", "r²SCAN+rVV10 force constants by finite differences in the DFT code (20 atoms): 892 s on 8 vCPUs (AMD EPYC)."]}